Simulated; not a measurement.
{"material": "amorphous SiO₂/largely crystalline HfO₂ with an oxide layer of 75% Ca and 25% V", "family": "dipole layers between amorphous silica and largely crystalline hafnia", "design": {"dopant": "Ca", "codopant": "V", "share": 25}, "added_cations_1e14_per_cm2": {"Ca": 5.44, "V": 1.81}, "method": "Learned potentials made this structure. NEP89 quenched the two films, and PET-MAD relaxed them, and then, with every mass set to 25 u, melted the middle of the stack at 5000 K, held it at 3200 K for 4.5 ps, cooled it to 1400 K in 9 ps and then to 100 K, and relaxed it. r²SCAN at 500 eV (PAW, Γ point, dipole correction) then relaxed it for up to 12 steps, towards 0.12 eV/Å. Atoms tagged 0 stayed where the potentials put them, and those tagged 2 moved as one body. The undoped stacks' and crystalline oxides' values were calculated beforehand in the DFT code, with the same PAW files. A threshold shift is the vacuum step of a blank, which is the same stack with a layer of HfO₂, less this stack's.", "check_against_measurements": "This method missed its check: for six elements, differences between mean shifts were 0.32 V off, where 0.25 was allowed and predicting no change gives 0.44. That supports a large change's direction, and not its size. The other quantities are unchecked. No measured shift was compared for Ca. No measured shift was compared for V.", "limits": "There is no silicon channel, gate metal or fixed charge, and the layer was put at the interface by hand. The potentials have no explicit long-range electrostatics. PET-MAD's energies favour large dipoles more than r²SCAN's do, so it probably exaggerates differences between layers. The slab's free faces can set its gap. The melt's height is fixed by an assumed volume for each oxide, which the added thickness mostly repeats.", "note": "This is one small glass. Its step scatters from glass to glass by 0.6 to 1.2 V, depending on the layer, so only the mean of many is a prediction. A state's shares are as the DFT code divides it among the atoms, and another division would give other shares.", "zero_of_the_shifts": "The blank only adds HfO₂ to HfO₂, which should shift nothing, yet its vacuum step lies 0.26 ± 0.05 V from that of the stack with no layer, for an unknown cause. So the zero of these shifts is unsure by about that much, and those from the blank were mostly more negative than the measured ones.", "threshold_shift_of_all_cells_V": {"mean": -0.585, "standard_error": 0.078, "cells": 127, "mean_from_the_stack_with_no_layer": -0.326}, "r2SCAN": {"vacuum_step_hafnia_less_silica_eV": -2.558, "slab_gap_eV": 1.604, "highest_filled_state_shares": {"Si": 0.04, "O": 0.94, "Hf": 0.0, "V": 0.0, "Ca": 0.01}, "lowest_empty_state_shares": {"Si": 0.01, "O": 0.24, "Hf": 0.03, "V": 0.72, "Ca": 0.0}, "threshold_shift_V": 0.583, "largest_force_left_eV_per_angstrom": 0.05, "dopants": {"Ca": {"effective_coordination_number": 4.85, "oxygen_bond_angstrom": 2.324, "share_of_its_oxygens_on_Si": 0.81, "share_of_its_oxygens_on_Hf": 0.24}, "V": {"effective_coordination_number": 4.3, "oxygen_bond_angstrom": 1.764, "share_of_its_oxygens_on_Si": 0.2, "share_of_its_oxygens_on_Hf": 0.7}}, "Si_O_Si_bridges": 39, "oxygens_on_one_Si": 18, "O_O_bonds": 0}, "structure_from_the_learned_potentials": {"cell_angstrom": [10.5, 10.5, 29.0], "elements": "Si Si O O O Si O Si Si O O Si O O Si O O O O O O Si O O Si Si Si Si O O O Si O O O O Si O Si O O O O O Si O O O Si O O Si O Si O O Si O O O Si O Si O O O O O Si O Si O O O O Hf O Hf O Hf O O Hf O Hf Hf O O Hf O O O Hf O Hf O Hf O O O Hf O Hf O Hf Hf O Hf O O O O O O O O O O O O Hf O O O O Hf Hf O O Hf O O O Hf Hf Hf O Hf O O Hf O O O O V O Ca O O O O O Ca V Ca O Ca O O Ca Ca O", "tags": "0110110001000111101101101011110110011101111111001001001110100000110001002121111122221222211212122111112211122121112121212212121212222122211122111111111111111111111", "positions_angstrom": [[5.265, 9.789, 6.282], [7.472, 5.834, 9.291], [8.468, 3.413, 17.47], [4.364, 3.748, 6.687], [8.55, 5.407, 10.422], [7.648, 5.532, 14.533], [2.082, 4.79, 7.337], [4.171, 7.804, 8.295], [0.012, 1.104, 7.009], [4.366, 1.567, 14.969], [4.382, 6.175, 8.014], [0.307, 8.926, 6.017], [2.952, 1.602, 7.492], [7.605, 3.038, 12.766], [9.549, 8.503, 11.424], [2.964, 2.053, 12.725], [6.553, 6.979, 9.965], [5.263, 8.869, 7.659], [9.912, 3.685, 11.575], [1.772, 10.471, 14.171], [6.665, 4.502, 8.807], [3.814, 7.858, 11.538], [1.782, 2.938, 9.223], [0.81, 10.486, 6.12], [2.521, 9.062, 14.093], [8.231, 9.89, 6.254], [1.264, 6.363, 12.111], [6.689, 8.072, 11.191], [0.798, 5.664, 10.737], [5.447, 1.045, 12.49], [0.596, 0.721, 8.507], [6.262, 4.005, 12.58], [9.031, 4.7, 14.126], [3.448, 6.298, 5.646], [4.139, 8.991, 5.356], [6.622, 9.582, 10.703], [4.438, 1.94, 13.355], [7.335, 2.006, 10.113], [2.056, 1.378, 8.825], [2.859, 6.607, 11.81], [9.462, 8.206, 9.812], [9.75, 10.059, 11.718], [5.331, 7.728, 12.071], [5.048, 3.492, 13.499], [10.03, 4.768, 10.367], [10.081, 2.23, 13.57], [1.498, 8.148, 5.226], [10.365, 4.466, 8.813], [9.183, 3.416, 13.033], [6.758, 9.815, 5.595], [2.825, 8.132, 7.437], [6.372, 3.168, 9.684], [8.307, 6.558, 8.106], [2.994, 7.885, 5.829], [3.917, 8.178, 9.896], [2.724, 0.579, 10.02], [8.551, 0.828, 16.18], [8.932, 0.849, 6.646], [1.136, 5.444, 13.409], [9.318, 9.075, 5.328], [3.603, 5.219, 6.907], [0.397, 2.699, 6.898], [4.455, 2.186, 7.293], [5.073, 0.924, 6.456], [5.764, 3.908, 11.042], [0.309, 7.706, 12.137], [5.297, 2.321, 8.692], [10.45, 8.149, 7.435], [1.056, 3.74, 8.007], [3.091, 9.011, 12.508], [9.045, 8.014, 8.265], [8.076, 9.159, 7.687], [2.154, 5.633, 23.714], [2.175, 9.404, 20.17], [9.149, 5.633, 23.711], [7.479, 6.734, 19.822], [6.257, 9.146, 16.246], [3.849, 3.505, 19.399], [0.7, 10.44, 18.365], [7.473, 10.476, 19.439], [9.142, 2.824, 23.77], [2.148, 0.382, 23.72], [0.4, 1.674, 23.348], [0.404, 0.421, 21.765], [7.542, 3.271, 19.23], [9.156, 9.512, 22.251], [9.154, 0.384, 23.722], [0.4, 3.147, 21.962], [3.901, 6.923, 23.346], [5.63, 9.892, 20.131], [3.977, 5.457, 18.588], [5.651, 8.073, 23.774], [5.418, 1.59, 16.589], [5.647, 0.382, 23.707], [3.713, 6.992, 19.784], [7.409, 0.416, 21.764], [2.152, 4.26, 22.243], [3.849, 9.103, 15.152], [2.152, 4.332, 20.16], [8.771, 1.685, 19.763], [8.255, 8.49, 16.639], [8.92, 9.95, 15.34], [9.147, 4.258, 22.245], [7.387, 5.669, 21.764], [0.331, 5.281, 19.557], [3.814, 10.353, 19.393], [9.381, 9.744, 20.142], [5.644, 4.262, 22.247], [2.154, 2.825, 23.771], [8.243, 10.488, 17.572], [2.151, 8.075, 23.772], [1.592, 7.98, 14.826], [1.608, 6.92, 19.426], [3.051, 1.694, 19.34], [7.406, 8.393, 21.962], [6.435, 1.6, 18.656], [5.647, 5.631, 23.725], [9.544, 6.99, 19.803], [3.889, 0.414, 21.759], [9.024, 4.403, 20.163], [5.652, 9.504, 22.243], [5.644, 2.823, 23.771], [4.743, 3.35, 17.417], [3.902, 8.389, 21.954], [0.47, 2.94, 18.696], [3.896, 1.673, 23.34], [0.189, 1.171, 19.742], [3.898, 3.137, 21.946], [5.677, 3.815, 20.153], [7.401, 6.922, 23.348], [0.404, 8.393, 21.952], [0.406, 5.67, 21.759], [7.394, 3.143, 21.952], [0.317, 8.495, 19.184], [0.404, 6.926, 23.342], [2.153, 9.511, 22.245], [3.906, 5.666, 21.763], [5.528, 5.234, 17.122], [4.851, 6.988, 16.472], [4.406, 0.069, 17.426], [7.397, 1.676, 23.342], [9.156, 8.073, 23.774], [6.998, 5.371, 18.45], [7.203, 1.552, 15.724], [0.786, 3.802, 15.917], [4.68, 8.714, 16.585], [9.93, 1.646, 16.395], [7.754, 0.74, 11.9], [7.512, 8.357, 18.609], [6.675, 4.802, 15.61], [3.865, 8.428, 18.363], [10.347, 5.229, 17.645], [8.108, 7.914, 12.013], [1.59, 3.291, 13.877], [10.224, 3.414, 17.165], [1.342, 0.547, 12.002], [8.208, 6.887, 15.299], [0.281, 6.214, 15.361], [5.604, 7.135, 20.248], [10.161, 8.204, 17.279], [4.952, 0.47, 10.377], [0.662, 10.063, 16.021], [6.768, 5.468, 13.144]]}, "structure_after_r2SCAN": {"cell_angstrom": [10.5, 10.5, 29.0], "elements": "Si Si O O O Si O Si Si O O Si O O Si O O O O O O Si O O Si Si Si Si O O O Si O O O O Si O Si O O O O O Si O O O Si O O Si O Si O O Si O O O Si O Si O O O O O Si O Si O O O O Hf O Hf O Hf O O Hf O Hf Hf O O Hf O O O Hf O Hf O Hf O O O Hf O Hf O Hf Hf O Hf O O O O O O O O O O O O Hf O O O O Hf Hf O O Hf O O O Hf Hf Hf O Hf O O Hf O O O O V O Ca O O O O O Ca V Ca O Ca O O Ca Ca O", "tags": "0110110001000111101101101011110110011101111111001001001110100000110001002121111122221222211212122111112211122121112121212212121212222122211122111111111111111111111", "positions_angstrom": [[5.265, 9.789, 6.282], [7.503, 5.801, 9.287], [8.65, 3.109, 17.263], [4.364, 3.748, 6.687], [8.563, 5.35, 10.433], [7.873, 5.308, 14.405], [2.082, 4.79, 7.337], [4.171, 7.804, 8.295], [0.012, 1.104, 7.009], [4.549, 1.298, 14.761], [4.382, 6.175, 8.014], [0.307, 8.926, 6.017], [2.952, 1.602, 7.492], [7.765, 2.852, 12.68], [9.592, 8.474, 11.411], [3.086, 1.986, 12.608], [6.57, 6.906, 9.993], [5.263, 8.869, 7.659], [10.045, 3.614, 11.494], [1.989, 10.411, 14.146], [6.665, 4.502, 8.807], [3.894, 7.815, 11.492], [1.787, 2.938, 9.223], [0.81, 10.486, 6.12], [2.701, 8.998, 14.0], [8.231, 9.89, 6.254], [1.325, 6.382, 12.059], [6.745, 8.017, 11.182], [0.789, 5.703, 10.709], [5.545, 0.984, 12.246], [0.596, 0.721, 8.507], [6.421, 3.832, 12.518], [9.241, 4.46, 14.04], [3.448, 6.298, 5.646], [4.139, 8.991, 5.356], [6.675, 9.494, 10.609], [4.565, 1.816, 13.19], [7.519, 2.014, 9.904], [2.056, 1.378, 8.825], [2.918, 6.574, 11.725], [9.479, 8.158, 9.812], [9.792, 10.03, 11.67], [5.391, 7.686, 12.076], [5.214, 3.343, 13.464], [10.056, 4.76, 10.35], [10.31, 2.051, 13.383], [1.498, 8.148, 5.226], [10.365, 4.466, 8.813], [9.349, 3.216, 12.918], [6.758, 9.815, 5.595], [2.825, 8.132, 7.437], [6.449, 3.115, 9.609], [8.307, 6.558, 8.106], [2.994, 7.885, 5.829], [3.981, 8.202, 9.881], [2.725, 0.558, 10.003], [8.714, 0.563, 15.956], [8.932, 0.849, 6.646], [1.247, 5.454, 13.352], [9.318, 9.075, 5.328], [3.603, 5.219, 6.907], [0.397, 2.699, 6.898], [4.455, 2.186, 7.293], [5.073, 0.924, 6.456], [5.861, 3.753, 11.016], [0.377, 7.723, 12.137], [5.297, 2.321, 8.692], [10.45, 8.149, 7.435], [1.056, 3.74, 8.007], [3.154, 8.982, 12.398], [9.045, 8.014, 8.265], [8.076, 9.159, 7.687], [2.332, 5.271, 23.474], [2.401, 9.006, 19.937], [9.328, 5.271, 23.471], [7.644, 6.424, 19.591], [6.449, 8.908, 16.109], [4.026, 3.201, 19.15], [0.911, 10.136, 18.202], [7.648, 10.163, 19.213], [9.321, 2.461, 23.53], [2.327, 0.02, 23.48], [0.579, 1.312, 23.108], [0.583, 0.059, 21.525], [7.72, 2.956, 18.978], [9.335, 9.15, 22.011], [9.333, 0.022, 23.482], [0.578, 2.785, 21.722], [4.08, 6.56, 23.107], [5.8, 9.573, 19.897], [4.152, 5.169, 18.379], [5.83, 7.71, 23.534], [5.57, 1.282, 16.372], [5.826, 0.02, 23.467], [3.883, 6.708, 19.557], [7.588, 0.053, 21.524], [2.331, 3.898, 22.003], [4.119, 8.885, 14.902], [2.32, 4.004, 19.928], [8.931, 1.37, 19.57], [8.436, 8.248, 16.431], [9.096, 9.686, 15.129], [9.326, 3.896, 22.005], [7.566, 5.307, 21.525], [0.502, 4.962, 19.321], [3.99, 10.038, 19.154], [9.557, 9.416, 19.918], [5.823, 3.9, 22.007], [2.332, 2.463, 23.531], [8.477, 10.227, 17.37], [2.33, 7.713, 23.533], [1.781, 7.92, 14.759], [1.78, 6.586, 19.148], [3.244, 1.382, 19.134], [7.585, 8.031, 21.722], [6.606, 1.272, 18.421], [5.825, 5.268, 23.485], [9.722, 6.673, 19.603], [4.068, 0.051, 21.519], [9.207, 4.063, 19.934], [5.831, 9.142, 22.004], [5.823, 2.461, 23.531], [4.916, 3.055, 17.188], [4.081, 8.027, 21.714], [0.665, 2.615, 18.456], [4.075, 1.311, 23.101], [0.347, 0.88, 19.534], [4.077, 2.775, 21.706], [5.84, 3.476, 19.925], [7.579, 6.56, 23.109], [0.583, 8.031, 21.712], [0.585, 5.308, 21.52], [7.573, 2.781, 21.712], [0.497, 8.168, 18.968], [0.583, 6.564, 23.103], [2.332, 9.149, 22.005], [4.084, 5.304, 21.523], [5.673, 4.952, 16.891], [5.029, 6.708, 16.205], [4.512, -0.229, 17.186], [7.576, 1.314, 23.103], [9.335, 7.711, 23.534], [7.128, 5.065, 18.247], [7.361, 1.27, 15.511], [1.067, 3.508, 15.767], [4.866, 8.436, 16.362], [10.092, 1.394, 16.155], [7.82, 0.674, 11.637], [7.697, 8.062, 18.401], [6.931, 4.558, 15.481], [4.078, 8.104, 18.118], [10.477, 4.931, 17.427], [8.159, 7.883, 12.018], [1.74, 3.301, 13.635], [10.43, 3.108, 16.928], [1.372, 0.485, 11.988], [8.43, 6.667, 15.136], [0.483, 6.124, 15.329], [5.78, 6.83, 20.053], [10.343, 7.909, 17.068], [4.947, 0.312, 10.195], [0.828, 9.859, 15.89], [6.97, 5.295, 13.04]]}, "run_times": ["melt and quench of 2 cells with the learned potential PET-MAD, 64 runs (163 atoms): 2,409 to 5,309 s each on 4 vCPUs (AMD EPYC, Intel Xeon).", "r²SCAN relaxation, 127 runs (163 atoms): 123 to 1,104 s each on 16 vCPUs (AMD EPYC, Intel Xeon).", "HSE06 single point, 4 runs (163 atoms): 705 to 958 s each on 16 vCPUs (AMD EPYC, Intel Xeon)."]}